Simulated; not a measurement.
{"formula": "C4H14CoN2O6P2", "space_group": "C2/c", "property": "refractive index and optical absorption", "method": {"name": "r²SCAN+rVV10 by independent particles, moved to HSE06's gap, without excitons, local fields, phonons or spin–orbit coupling", "program": "dft", "known_error": "We have no test on magnets, and in our tests on 54 other crystals with direct gaps over 1.2 eV, it missed the refractive index measured below the gap by 3% on average."}, "notes": ["The onsets share the error of HSE06's gap. In our tests on 44 magnetic insulators of 3d metals, HSE06 missed the measured gap, mostly an edge of absorption, by 0.7 eV on average, and was usually too wide.", "Coordinates of k are in the reciprocal axes of the conventional cell.", "The remaining notes are on the crystal's structure and ground state.", "Without a U, the gap in r²SCAN+rVV10 of a compound with moments on an open d shell can be several times too narrow.", "r²SCAN+rVV10 can choose the wrong magnetic order, or give one to a crystal that really has none."], "caution": "Some of these results are doubtful; see the notes after them.", "structure": {"cell": {"a": 17.283, "b": 7.291, "c": 8.715, "beta": 104.72}, "sites": [["N", "8f", 0.1904, 0.1105, 0.4875], ["H", "8f", -0.004, 0.1605, 0.0933], ["H", "8f", 0.1181, 0.3235, 0.5365], ["H", "8f", 0.164, 0.0113, 0.5471], ["H", "8f", 0.1619, 0.1111, 0.3651], ["H", "8f", 0.1963, 0.4579, 0.3659], ["H", "8f", 0.2055, 0.2778, 0.688], ["H", "8f", 0.2215, 0.4311, 0.0528], ["Co", "4e", 0, 0.586, 0.25], ["C", "8f", 0.1815, 0.291, 0.5598], ["C", "8f", 0.2242, 0.4392, 0.4922], ["P", "8f", 0.0688, 0.2447, 0.0869], ["O", "8f", 0.0685, 0.2637, 0.9124], ["O", "8f", 0.073, 0.4279, 0.1735], ["O", "8f", 0.1364, 0.1176, 0.1709]], "relaxed_in": "r²SCAN+rVV10", "starting_structure": "a measured one from the Crystallography Open Database"}, "values": {"refractive_index_at_long_wavelengths": 1.54, "electronic_permittivity": 2.37, "refractive_index_at_589_nm": 1.55, "refractive_index_at_589_nm_by_polarisation": {"nearly perpendicular to the bc plane": 1.54, "along b": 1.55, "at 6° from c": 1.56}, "birefringence_at_long_wavelengths": 0.021, "birefringence_at_589_nm": 0.022, "abbe_number": 81, "onset_of_direct_absorption_at_1_per_μm_eV": 5.35, "onset_above_band_gap_eV": 0.0, "onset_of_direct_absorption_at_10_per_μm_eV": 7.92, "direct_absorption_at_589_nm_per_μm": 0, "efficiency_of_an_ideal_solar_cell_0.5_μm_thick_by_direct_absorption_percent": 0.0}, "ground_state": {"method": "r²SCAN+rVV10", "program": "dft", "energy_above_hull_meV_per_atom": 126, "magnetic_order": "antiferromagnetic"}, "notes_on_the_results": {"notes": ["Every transition is moved up by 2.83 eV, which makes the least direct gap 5.35 eV, as in HSE06. That is also its band gap.", "The transition across r²SCAN+rVV10's least direct gap, at the zone-boundary point k = (0, 0, 0.5), is weak: its Kane energy 2|p|²/m is 0.02 eV, as a mean over polarisations. That is summed over the 2 transitions within about 0.03 eV of the lowest. No transition at that point up to 3.0 eV higher has a mean Kane energy of 1 eV.", "The polarisations' onsets lie close together: their spread, from where one reaches 1 per μm to where all do, is 0.03 eV.", "Up to 12 eV, the mean ε₂, smoothed, has peaks of 0.14 at 6.9 eV, 0.53 at 8.0 eV, 0.58 at 8.8 eV and 2.0 at 11.7 eV.", "The shift exceeds the gap that it corrects, so the strength of the absorption near the edge is uncertain. Where that absorption is strong, the index is uncertain too, even at long wavelengths. In a magnet one shift for all transitions is crude, and those within an ion's own shell, which colour many such crystals, are missing. Local fields would lower the index and the absorption most for light polarised perpendicular to its chains."]}, "run_times": {"this_property": ["HSE06 single point with band energies (58 atoms, 15 k-points, bands at 5 k-points, spin-polarised): 2.6 min on 16 vCPUs (AMD EPYC).", "r²SCAN+rVV10 single point with independent-particle optics, 2 runs (58 atoms, 75 k-points, spin-polarised): 2.5 min (1 k-point for the optics, 90 empty bands) and 44 min (144 empty bands) on 16 vCPUs (AMD EPYC).", "Together these used 13 vCPU-hours."]}}